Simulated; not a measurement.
{"formula": "YAlIrO6", "space_group": "P-31c", "property": "orbital make-up of the electronic states", "method": {"name": "r²SCAN, with Löwdin's projections of the states", "program": "our DFT code", "known_error": "In our tests on 61 crystals, our DFT code and VASP agreed within 0.05 eV on a centre and 1 point on a share nine times in ten, but another choice of orbitals often changes a share by 10 to 60% of itself, and typically moves a centre by 0.1 eV, or by 0.3 for an early metal's d and 0.7 for a metal's p."}, "notes": ["Our DFT code projects the states on free atoms' orbitals, made orthogonal by Löwdin's method, and our own script averages over energy, so counts and shares are approximate.", "A shell's centre is the mean energy of the middle 80% of its filled states, over all its element's atoms, and its marks are the means around their 10% and 90% points. Its count includes its share of the bonds, so a formally empty shell has one too.", "What a shell has below the lowest energy that is counted, as in the 2s bands of N, O and F, is left out, so its count can be short.", "Energies are from the valence-band top, and states are counted down to −12 eV. A shell may have gaps between its marks, so its centre is a mean and needn't be a level. Weight in a distant band can pull a mark far out, and the centre too.", "The shares of the highest filled and the lowest empty state are means over any states that are degenerate with them. Those within 0.3 eV can differ, since a flatter band nearby can outweigh that state.", "The rest of the states lies in shells that aren't named, such as most elements' outer s, or in no orbital, as between the atoms. Most metals' empty p shells aren't projected on, so their neighbours' counts and shares take in part of that weight.", "The d shell of Y is wide enough to take in part of the neighbours' states, so its weight in the filled states can be too high.", "These states are calculated without spin–orbit coupling, which would split Ir 5d.", "The remaining notes are on the crystal's structure and ground state.", "The magnetic orders were compared without spin–orbit coupling, which is strong on Ir, and can change which is lowest.", "r²SCAN can choose the wrong magnetic order, or give one to a crystal that really has none."], "caution": "The crystal's structure or ground state is in some doubt; see the notes after the results.", "structure": {"cell": {"a": 5.009, "c": 9.732}, "sites": [["Y", "2b", 0, 0, 0], ["Al", "2c", "1/3", "2/3", 0.25], ["Ir", "2d", "2/3", "1/3", 0.25], ["O", "12i", 0.0043, 0.3643, 0.143]], "relaxed_in": "r²SCAN", "starting_structure": "a calculated one from the Alexandria database"}, "values": {"filled_shells": {"Y 4d": {"electrons_per_atom": 1.0, "centre_eV": -3.63, "lower_mark_eV": -6.5, "upper_mark_eV": -1.3}, "Al 3p": {"electrons_per_atom": 0.6, "centre_eV": -4.57, "lower_mark_eV": -6.8, "upper_mark_eV": -1.9}, "Ir 5d": {"electrons_per_atom": 6.0, "centre_eV": -5.0, "lower_mark_eV": -7.0, "upper_mark_eV": -0.5}, "O 2p": {"electrons_per_atom": 4.9, "centre_eV": -3.21, "lower_mark_eV": -6.3, "upper_mark_eV": -1.1}}, "shares_within_0.3_eV_of_the_valence_band_top_percent": {"O 2p": 63, "Ir 5d": 33, "Y 4d": 2, "Al 3p": 1, "the rest": 2}, "shares_within_0.3_eV_of_the_conduction_band_bottom_percent": {"Ir 5d": 51, "O 2p": 42, "Y 4d": 3, "Al 3p": 1, "the rest": 3}, "shares_of_the_highest_filled_state_percent": {"O 2p": 67, "Ir 5d": 30, "Y 4d": 1, "the rest": 1}, "shares_of_the_lowest_empty_state_percent": {"Ir 5d": 53, "O 2p": 40, "Y 4d": 3, "Al 3p": 1, "the rest": 3}}, "ground_state": {"method": "r²SCAN", "program": "our DFT code", "energy_above_hull_meV_per_atom": 18, "magnetic_order": "antiferromagnetic", "kind_of_order_is_decided_in_this_method": false}, "notes_on_the_results": {"notes": ["The remaining notes are on the crystal's structure and ground state.", "The magnetic order is undecided, since the states that were compared may fill their orbitals differently.", "Without a U, the gap in r²SCAN of a compound with moments on an open d shell can be several times too narrow."]}, "run_times": {"this_property": ["Our DFT code, r²SCAN single point with density of states (36 atoms, 72 k-points, 462-point k-mesh for the density of states, spin-polarised): 94 s on 16 vCPUs (AMD EPYC)."]}}